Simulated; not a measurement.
{"formula": "RbKZn2As2", "space_group": "P-3m1", "property": "relaxed structure and formation energy", "method": {"name": "r²SCAN+rVV10", "program": "dft"}, "notes": ["A learned potential took the relaxation's first steps, and DFT finished it. No distortion of lower symmetry was looked for, except any that an order of spins or orbitals brings, so the crystal may be unstable against one.", "The hull is built from a list of measured and predicted phases of these elements, in the same method. Most of those were relaxed by a learned potential and then loosely by DFT, which in a few left the potential's cell as it was.", "The formation energy is relative to bcc Rb, bcc K, hcp Zn and grey As.", "Our list of phases has no other structure of this formula, so none was compared."], "caution": "Some of these results are doubtful; see the notes after them.", "values": {"formation_energy_eV_per_atom": -0.58, "energy_above_hull_meV_per_atom": 0, "cohesive_energy_eV_per_atom": 2.45, "band_gap_eV": 0.8, "gap_is_direct": true, "least_direct_gap_eV": 0.8, "density_g_per_cm3": 4.2, "volume_Å3_per_atom": 26.73, "magnetic_order": "none", "dimensions_of_bonding": 3, "is_polar": false, "nearest_neighbours_Å": {"Zn–As": 2.43, "K–Zn": 3.5, "Rb–As": 3.64}, "neighbours": {"Rb": "6 As at 3.64 Å and 6 Zn at 3.64 Å", "K": "6 Zn at 3.50 Å, 6 As at 3.50 Å and 6 K at 4.21 Å", "Zn": "3 As at 2.43 Å and 3 K at 3.50 Å [ZnAs₃ trigonal plane]", "As": "3 Zn at 2.43 Å, 3 K at 3.50 Å and 3 Rb at 3.64 Å [AsZn₃K₃Rb₃ tricapped trigonal prism]"}, "lowest_mixture_of_other_formulas": [{"formula": "KZnAs", "space_group": "P6_3/mmc", "share_of_atoms": 0.5, "formation_energy_eV_per_atom": -0.592, "structure_is_from": "the Materials Project"}, {"formula": "RbZnAs", "space_group": "P6_3/mmc", "share_of_atoms": 0.5, "formation_energy_eV_per_atom": -0.569, "structure_is_by_analogy": true}], "energy_above_that_mixture_meV_per_atom": 0}, "structure": {"cell": {"a": 4.207, "c": 10.465}, "sites": [["Rb", "1a", 0, 0, 0], ["K", "1b", 0, 0, 0.5], ["Zn", "2d", "1/3", "2/3", 0.2596], ["As", "2d", "1/3", "2/3", 0.7414]], "relaxed_in": "r²SCAN+rVV10", "before_relaxation": {"source": "a calculated one from the Open Quantum Materials Database", "space_group": "P-3m1", "cell": {"a": 4.27, "c": 10.633}, "sites": [["Rb", "1a", 0, 0, 0], ["K", "1b", 0, 0, 0.5], ["Zn", "2d", "1/3", "2/3", 0.2569], ["As", "2d", "1/3", "2/3", 0.7437]]}}, "notes_on_the_results": {"notes": ["Through its 3 As, Zn shares corners with 6 Zn (Zn–As–Zn 120°). That count leaves out Rb and K.", "The relaxed crystal is itself among the listed phases, one from OQMD.", "No moments survive from a start with parallel spins.", "The band gap is direct, at Γ.", "At its size, the gap in r²SCAN+rVV10 is typically 20 to 40% too narrow, by our tests, and can be under half the real one."], "on_the_method": {"known_error": "On compounds with a large volume per atom in our tests, it missed measured formation enthalpies by 0.06 eV per atom and volumes by 1.7% on average. Its competing phases and elements may have used any of our builds. Put on one zero, their energies agreed within 0.13 meV per atom in nine of ten, but about one magnetic run in fifty ended in another state."}}, "run_times": {"relaxation_and_ground_state": ["The learned potential PET-MAD, first guess at the structure, which DFT may not use (6 atoms): 12 s on 4 vCPUs (Intel Xeon).", "r²SCAN+rVV10 single point, 3 runs (6 atoms): from 7 s (72 k-points, spin-polarised) to 18 s (400 k-points) on 4 vCPUs, summing to 32 s.", "r²SCAN+rVV10 relaxation (6 atoms, 144 k-points, 5 steps): 11 s on 4 vCPUs (AMD EPYC).", "r²SCAN+rVV10 single point with band energies, 2 runs (6 atoms, 144 k-points): 6 s (bands at 4 k-points) and 14 s (bands at 122 k-points) on 4 vCPUs (AMD EPYC).", "Together these used 5.0 vCPU-minutes."]}}